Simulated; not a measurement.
{"formula": "HfPdCuAl", "space_group": "P-6m2", "property": "plasma frequency and Fermi velocity", "method": {"name": "r²SCAN", "program": "The DFT code and BoltzTraP2 26.3.1", "known_error": "In our tests on 28 metals, its plasma frequencies missed the measured ones by 13% in the median and were mostly too high, most of all in the magnets Fe and FeSn, at 1.7 and 2.6 times the measured."}, "notes": ["BoltzTraP2 interpolated the bands from 312 irreducible k-points. The sums over the Fermi surface are at 300 K, without spin–orbit coupling. The plasma frequency is Drude's, unscreened. All electrons are taken to have one mean free path λ, which isn't calculated. Correlations that make electrons heavier are left out."], "values": {"plasma_frequency_eV": 3.84, "rms_fermi_velocity_1e5_m_per_s": 4.07, "resistivity_times_mean_free_path_1e-16_ohm_m2": 15.2, "lowest_plasma_frequency_eV": 2.43, "highest_plasma_frequency_eV": 4.38, "resistivity_times_mean_free_path_along_best_axis_1e-16_ohm_m2": 12.4, "resistivity_times_mean_free_path_along_worst_axis_1e-16_ohm_m2": 27.3}, "structure": {"cell": {"a": 4.228, "c": 8.251}, "sites": [["Hf", "1a", 0, 0, 0], ["Hf", "1d", "1/3", "2/3", 0.5], ["Pd", "2g", 0, 0, 0.3305], ["Cu", "2h", "1/3", "2/3", 0.1581], ["Al", "2i", "2/3", "1/3", 0.2309]], "relaxed_in": "r²SCAN", "starting_structure": "a calculated one from the Open Quantum Materials Database"}, "ground_state": {"method": "r²SCAN", "program": "dft", "energy_above_hull_meV_per_atom": 22, "magnetic_order": "none"}, "notes_on_the_results": {"notes": ["The plasma frequency is 4.38 eV in the ab plane and 2.43 along c, with a root mean square of 3.84. On their own k-mesh, these sums have 0.55 states per eV and atom at the Fermi level.", "The resistivity times λ is 12.4 × 10⁻¹⁶ Ω m² in the ab plane and 27.3 along c, with a harmonic mean of 15.2."]}, "run_times": {"this_property": ["r²SCAN single point with band energies, 2 runs (8 atoms, 405 k-points): 11 s (bands at 64 k-points) and 39 s (bands at 150 k-points) on 4 vCPUs (AMD EPYC).", "r²SCAN single point with band energies, 3 runs (8 atoms, 405 k-points): from 12 s (bands at 312 k-points) to 38 s (bands at 320 k-points) on 16 vCPUs, summing to 66 s.", "BoltzTraP2, band interpolation and Boltzmann transport, 3 runs (8 atoms, 6 bands): from 4 s (64 irreducible k-points) to 5 s (312 irreducible k-points) on 4 vCPUs (AMD EPYC), summing to 14 s.", "Together these used 22 vCPU-minutes."]}}